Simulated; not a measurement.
{"material": "Ni(001) on Ta₂O₅(110) (B-type pentoxide structure)", "family": "metal films on oxides and halides", "design": {"metal": "Ni(001)", "substrate": "Ta2O5(110)"}, "interface": "Ni(001) on Ta₂O₅(110) (B-type pentoxide structure)", "metal_structure": "fcc", "model": "A clean film on a clean face, at 0 K. It is strained to a common cell with at least six of its atoms to a layer, and never to a smaller one or a multiple of that, even where the two lattices match, so it usually meets the face at many different sites. The work of adhesion is the work to part them, or twice the metal's surface energy if that is less. The contact angle follows from it by the Young–Dupré equation.", "method": "r²SCAN+rVV10 with PAW at 450 eV, in the DFT code. The learned potential PET-MAD searched for the face's reconstruction and the film's placing, and DFT relaxed the lowest that it found, with the ceramic's lower half held and the film's outer layers rigid. There is no dipole correction. Each material's crystal and surface energy, and an insulator's band edges, were calculated once beforehand, and aren't among this design's timed runs.", "check_against_measurements": {"summary": "The work of adhesion was compared with published wetting, mostly read at second hand (Harding 1970, Ogino 1973, Li 1992, Gladkikh 2015, and others). Nearly all is of liquid drops, whose works were divided by 0.78, the median ratio of the liquids' measured tensions to the calculated surface energies. On 46 pairs, changes were 0.73 J/m² off, against 0.84 for predicting none, but changes of substrate alone were no better than predicting none, and Fe, Co and Ni on silica came out about 1 J/m² too low. So the least change is supported only for a change of metal. A single contact angle, fitted to all pairs, does better, at 0.60. Pairs that reacted in the laboratory were left out, though some are allowed here, such as Ti on MgO. The angle was not scored, and the height and the barrier are unchecked. Three pairs that were found later, on Y₂O₃ and BaTiO₃, were missed by 0.4 to 0.6 J/m², and leave those figures nearly as they are. Only 16 of the listed crystals were compared, so the rest are unchecked, as are films of Sb, Bi and compounds.", "properties": {"work of adhesion": {"bar": "missed, with an error in a change of 0.73 J/m² where at most 0.45 was allowed, and 73% of signs right where 80% were needed", "least_change_taken_as_resolved": "0.8 J/m²"}}, "failed": {"a work of adhesion's change between two substrates": "an error in a change of 0.68 J/m², against a bar of 0.45 and 0.60 for predicting no change"}}, "warnings": ["The pair was screened for reactions by a potential with no spin, which can miss this metal's.", "There is no Hubbard U, and no spin unless the metal is a magnet, so electrons that pass to the oxide's cations are poorly described."], "work_of_adhesion_J_per_m2": 1.52, "work_to_part_J_per_m2": 1.52, "work_to_part_before_sides_relax_J_per_m2": 1.94, "work_to_part_by_PET_MAD_J_per_m2": 1.14, "given_back_as_sides_relax_J_per_m2": {"film": 0.06, "ceramic": 0.36}, "contact_angle_degrees": 118, "metal_surface_energy_J_per_m2": 2.91, "ceramic_surface_energy_mean_of_both_faces_J_per_m2": 1.43, "first_layer_above_highest_ceramic_atom_angstrom": 1.92, "first_layer_to_nearest_ceramic_atom": {"Ni–O": {"least_angstrom": 1.91, "mean_angstrom": 2.61, "film_atoms": 6, "film_atoms_near_the_least": 2, "near_means_within_angstrom": 0.35}, "Ni–Ta": {"least_angstrom": 2.67, "mean_angstrom": 3.1, "film_atoms": 6, "film_atoms_near_the_least": 4, "near_means_within_angstrom": 0.35}}, "in_the_top_angstrom_of_a_cell_of_the_bare_face": "2 O and 1 Ta", "area_angstrom2": 36.7, "film_principal_strains": [0.0582, -0.0387], "angle_as_laid_between_film_shortest_in_plane_bond_and_face_shortest_repeat_degrees": 27.8, "k_mesh": [5, 4, 1], "electron_barrier_with_HSE06_edges_eV": 1.88, "ceramic_HSE06_gap_on_its_mesh_eV": 4.79, "barrier_range_over_the_middle_atoms_eV": 0.71, "barrier_definition": "The bulk's HSE06 conduction edge, lined up on the electrostatic potential at the slab's middle atoms, less the slab's r²SCAN+rVV10 Fermi level. The range is the span of those atoms' line-ups. That span is between single sites of a thin, relaxed slab, and isn't the mean's error. In 173 test designs the innermost atoms alone moved the mean by at most about 0.25 eV.", "bulk_HSE06_and_r2SCAN_edges_seconds_on_16_CPUs": 100, "crystals": ["Ta₂O₅ is indexed in C2/c, with a = 12.782 Å, b = 4.846 Å, c = 5.512 Å, β = 104.2°, as DFT relaxed it. It started from the Crystallography Open Database's entry 1528678, of Nb2O5, which PET-MAD relaxed first."], "structure_relaxed_by_PET_MAD": {"cell_angstrom": [[5.512, 0.0, 0.0], [-1.569, 6.652, 0.0], [0.0, 0.0, 26.35]], "elements": ["O", "Ta", "O", "O", "O", "Ta", "O", "O", "Ta", "O", "O", "O", "Ta", "O", "O", "Ta", "O", "O", "O", "Ta", "O", "O", "Ta", "O", "O", "O", "Ta", "O", "Ni", "Ni", "Ni", "Ni", "Ni", "Ni", "Ni", "Ni", "Ni", "Ni", "Ni", "Ni", "Ni", "Ni", "Ni", "Ni", "Ni", "Ni", "Ni", "Ni", "Ni", "Ni", "Ni", "Ni"], "positions_angstrom": [[-0.274, 4.627, 5.5], [0.214, 2.833, 6.097], [0.276, 0.993, 5.628], [2.724, 0.576, 6.55], [1.899, 3.075, 6.663], [-0.492, 6.116, 6.748], [4.558, 2.713, 7.479], [3.505, 5.5, 7.644], [2.895, 1.831, 7.968], [0.696, 5.204, 8.106], [1.092, 0.964, 8.439], [3.882, 0.627, 9.082], [2.202, 5.169, 9.203], [2.566, 3.295, 9.241], [-0.163, 2.989, 10.259], [0.132, 1.161, 10.191], [3.994, 5.616, 10.28], [1.276, 5.328, 10.962], [1.712, 1.144, 11.203], [-0.591, 4.463, 11.507], [4.455, 0.807, 11.724], [3.368, 3.623, 12.206], [2.836, 0.188, 12.442], [0.513, 3.294, 12.883], [-0.379, 5.778, 12.869], [2.098, 5.492, 13.774], [2.144, 3.514, 13.619], [2.638, 1.532, 13.835], [0.47, 3.005, 15.791], [3.92, 4.07, 15.814], [1.832, 5.225, 15.627], [-0.328, 6.256, 15.704], [3.161, 7.454, 15.796], [2.607, 1.904, 15.668], [0.907, 1.315, 17.404], [4.283, 2.416, 17.443], [2.194, 3.54, 17.399], [0.131, 4.684, 17.414], [3.508, 5.758, 17.42], [1.411, 6.853, 17.396], [0.495, 2.986, 19.116], [3.908, 4.094, 19.116], [1.809, 5.203, 19.116], [-0.29, 6.312, 19.116], [3.124, 7.42, 19.116], [2.593, 1.877, 19.116], [0.887, 1.323, 20.85], [4.3, 2.431, 20.85], [2.201, 3.54, 20.85], [0.102, 4.649, 20.85], [3.516, 5.757, 20.85], [1.417, 6.866, 20.85]]}, "structure_relaxed_by_DFT": {"cell_angstrom": [[5.512, 0.0, 0.0], [-1.569, 6.652, 0.0], [0.0, 0.0, 26.35]], "elements": ["O", "Ta", "O", "O", "O", "Ta", "O", "O", "Ta", "O", "O", "O", "Ta", "O", "O", "Ta", "O", "O", "O", "Ta", "O", "O", "Ta", "O", "O", "O", "Ta", "O", "Ni", "Ni", "Ni", "Ni", "Ni", "Ni", "Ni", "Ni", "Ni", "Ni", "Ni", "Ni", "Ni", "Ni", "Ni", "Ni", "Ni", "Ni", "Ni", "Ni", "Ni", "Ni", "Ni", "Ni"], "positions_angstrom": [[-0.274, 4.627, 5.5], [0.214, 2.833, 6.097], [0.276, 0.993, 5.628], [2.724, 0.576, 6.55], [1.899, 3.075, 6.663], [-0.492, 6.116, 6.748], [4.558, 2.713, 7.479], [3.505, 5.5, 7.644], [2.895, 1.831, 7.968], [0.696, 5.204, 8.106], [1.092, 0.964, 8.439], [3.882, 0.627, 9.082], [2.202, 5.169, 9.203], [2.566, 3.295, 9.241], [-0.154, 2.998, 10.233], [0.124, 1.164, 10.189], [3.996, 5.617, 10.271], [1.278, 5.327, 10.946], [1.702, 1.133, 11.194], [-0.579, 4.464, 11.496], [4.445, 0.823, 11.707], [3.384, 3.615, 12.17], [2.842, 0.192, 12.448], [0.511, 3.292, 12.858], [-0.383, 5.785, 12.861], [2.1, 5.49, 13.731], [2.146, 3.52, 13.577], [2.648, 1.547, 13.807], [0.473, 3.05, 15.794], [3.871, 4.032, 15.817], [1.81, 5.206, 15.632], [-0.369, 6.228, 15.68], [3.146, 7.479, 15.767], [2.577, 1.925, 15.675], [0.869, 1.302, 17.382], [4.264, 2.41, 17.456], [2.176, 3.544, 17.422], [0.112, 4.697, 17.431], [3.498, 5.778, 17.397], [1.391, 6.859, 17.39], [0.478, 2.99, 19.151], [3.891, 4.099, 19.151], [1.792, 5.208, 19.151], [-0.306, 6.316, 19.151], [3.107, 7.425, 19.151], [2.577, 1.882, 19.151], [0.87, 1.327, 20.884], [4.284, 2.436, 20.884], [2.185, 3.545, 20.884], [0.086, 4.653, 20.884], [3.499, 5.762, 20.884], [1.4, 6.871, 20.884]]}, "run_times": ["search of a film's placings with PET-MAD (52 atoms): 68 s on 16 vCPUs (AMD EPYC).", "r²SCAN+rVV10 relaxation of a slab, 5 runs (24 to 52 atoms): 67 to 355 s each on 16 vCPUs (AMD EPYC, Intel Xeon).", "r²SCAN+rVV10 levels of a slab (52 atoms): 86 s on 16 vCPUs (AMD EPYC)."]}